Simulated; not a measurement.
{"formula": "Cs2BaU2Se7", "space_group": "I4/mmm", "property": "electric field gradients and quadrupole couplings", "method": {"name": "r²SCAN+rVV10", "program": "dft", "known_error": "In our tests on 74 crystals, none a known magnet or with a U, 83 quadrupole couplings lay typically 10% from the measured ones, but small ones can be far off, and in four salts with nearly degenerate d orbitals Fe's Mössbauer splittings were mostly 1.6 to 3 times too large."}, "notes": ["The gradients are for atoms at rest. Vzz is the tensor's principal value of largest size. A coupling is the size of eQVzz/h, for the isotope's tabulated quadrupole moment Q (Stone, IAEA, INDC(NDS)-0833, 2021). A site's number counts its element's sites in the structure's order.", "Spin–orbit coupling is left out, which can move the gradients at and beside U. In our tests it moved some heavy elements' by next to nothing, and Bi's in Bi₂Se₃ by over half.", "The gradients are those of the magnetic state, whose order, uneven filling of the orbitals or slight distortion can give a site a gradient or an asymmetry that the structure's symmetry forbids. Where it makes a site's atoms differ, the largest is given. An NQR line leaves out the hyperfine field of that order, which would split it.", "The remaining notes are on the crystal's structure and ground state.", "A partly filled 5f shell has several states in r²SCAN, and a calculation can end in one that is up to 0.1 eV per atom above the lowest, with another gap and another ranking of the magnetic orders.", "The ground state's moments on uranium are the spins alone, without the orbital moments that spin–orbit coupling brings. The real moments on uranium, and their order, may be quite different, or they may vanish.", "r²SCAN puts the filled 5f levels of uranium too high and the empty ones too low, so the real gap may be much wider than r²SCAN's.", "With spin–orbit coupling a gap in r²SCAN+rVV10 is usually too narrow, so it needn't be nearer the real one than the gap without.", "r²SCAN+rVV10 can choose the wrong magnetic order, or give one to a crystal that really has none."], "caution": "The crystal's structure or ground state is in some doubt; see the notes after the results.", "values": {"sites": {"Cs": {"Vzz_1e21_V_per_m2": 0.83, "asymmetry": 0.0, "isotope": "133Cs", "quadrupole_coupling_size_MHz": 0.069, "highest_NQR_line_MHz": 0.015}, "Ba": {"Vzz_1e21_V_per_m2": -0.49, "asymmetry": 0.0, "Vzz_axis": "along c", "isotope": "137Ba", "quadrupole_coupling_size_MHz": 2.77, "highest_NQR_line_MHz": 1.38}, "U": {"Vzz_1e21_V_per_m2": null}, "Se1": {"Vzz_1e21_V_per_m2": 3.67, "asymmetry": 0.0}, "Se2": {"Vzz_1e21_V_per_m2": -4.27, "asymmetry": 0.0}, "Se3": {"Vzz_1e21_V_per_m2": 2.56, "asymmetry": 0.25}}}, "structure": {"cell": {"a": 5.45, "c": 28.36}, "sites": [["Cs", "4e", 0, 0, 0.1844], ["Ba", "2a", 0, 0, 0], ["U", "4e", 0, 0, 0.4039], ["Se", "2b", 0, 0, 0.5], ["Se", "4e", 0, 0, 0.3125], ["Se", "8g", 0, 0.5, 0.0861]], "relaxed_in": "r²SCAN+rVV10", "starting_structure": "a calculated one from the Alexandria database"}, "ground_state": {"method": "r²SCAN+rVV10", "program": "dft", "energy_above_hull_meV_per_atom": 21, "magnetic_order": "antiferromagnetic"}, "notes_on_the_results": {"notes": ["In 10²¹ V/m², Vzz comes out as −10.0 (asymmetry 0.00) at U. That isn't given as a value, since the f shell may be partly filled, and this calculation can't be relied on for which of its orbitals are filled.", "The remaining notes are on the crystal's structure and ground state.", "The ground state's band edges weren't searched for again with spin–orbit coupling, so its gap with that may be too wide."]}, "run_times": {"this_property": ["r²SCAN+rVV10 single point with electric field gradients (24 atoms, 48 k-points, spin-polarised): 2.5 min on 16 vCPUs (Intel Xeon)."]}}